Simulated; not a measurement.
{"formula": "Y2Ni15Ga2", "space_group": "R-3m", "property": "electric field gradients and quadrupole couplings", "method": {"name": "r²SCAN", "program": "our DFT code", "known_error": "In our tests on 74 crystals, none a known magnet or with a U, 83 quadrupole couplings lay typically 10% from the measured ones, but small ones can be far off, and in four salts with nearly degenerate d orbitals Fe's Mössbauer splittings were mostly 1.6 to 3 times too large."}, "notes": ["The gradients are for atoms at rest. Vzz is the tensor's principal value of largest size. A coupling is the size of eQVzz/h, for the isotope's tabulated quadrupole moment Q (Stone, IAEA, INDC(NDS)-0833, 2021). A site's number counts its element's sites in the structure's order.", "The gradients are those of the magnetic state, whose order, uneven filling of the orbitals or slight distortion can give a site a gradient or an asymmetry that the structure's symmetry forbids. Where it makes a site's atoms differ, the largest is given. An NQR line leaves out the hyperfine field of that order, which would split it.", "The remaining notes are on the crystal's structure and ground state.", "r²SCAN can give a metal moments that are too large, or that the real one lacks, and can choose the wrong order."], "caution": "Some of these results are doubtful; see the notes after them.", "values": {"sites": {"Y": {"Vzz_1e21_V_per_m2": 4.98, "asymmetry": 0.0}, "Ni1": {"Vzz_1e21_V_per_m2": -1.01, "asymmetry": 0.86, "isotope": "61Ni", "quadrupole_coupling_size_MHz": 3.95, "highest_NQR_line_MHz": 2.2}, "Ni2": {"Vzz_1e21_V_per_m2": 0.51, "asymmetry": 0.42, "isotope": "61Ni", "quadrupole_coupling_size_MHz": 2.02, "highest_NQR_line_MHz": 1.04}, "Ni3": {"Vzz_1e21_V_per_m2": -2.76, "asymmetry": 0.25, "isotope": "61Ni", "quadrupole_coupling_size_MHz": 10.8, "highest_NQR_line_MHz": 5.46}, "Ga": {"Vzz_1e21_V_per_m2": 2.76, "asymmetry": 0.0, "Vzz_axis": "along c (towards a neighbouring Ga)", "isotope": "69Ga", "quadrupole_coupling_size_MHz": 11.4, "highest_NQR_line_MHz": 5.71}}}, "structure": {"cell": {"a": 8.261, "c": 12.124}, "sites": [["Y", "6c", 0, 0, 0.3493], ["Ni", "9d", 0.5, 0, 0.5], ["Ni", "18f", 0.2966, 0, 0], ["Ni", "18h", 0.1658, 0.8342, 0.1785], ["Ga", "6c", 0, 0, 0.1034]], "relaxed_in": "r²SCAN", "starting_structure": "a calculated one from the Alexandria database"}, "ground_state": {"method": "r²SCAN", "program": "our DFT code", "energy_above_hull_meV_per_atom": 64, "magnetic_order": "ferromagnetic"}, "notes_on_the_results": {"notes": ["By Löwdin's projections, Ga's p orbital along the axis of Vzz holds 0.84 electrons, and the two across it 0.91 each on average. These counts move charge from anions to cations, so they compare only between sites with like neighbours, and to about 0.03 electron. In our tests an imbalance of under 0.2 electron followed the gradient poorly.", "The gradient at Ni1, Ni2 and Ni3 is less sure than the known error says. In our repeats of gradients over 0.3 × 10²¹ V/m² that passed our other checks, our DFT code's and VASP's sizes differed by over a quarter at 17 of 48 sites of Ni and 12 of 44 of Ir, against 4% of all others.", "At Y, Ni1, Ni2 and Ni3, a coarser mesh of k-points may change the gradient by up to a quarter, or by 0.04 × 10²¹ V/m² where it is small.", "Where the asymmetry is near 1, Vzz's sign and axis say little."]}, "run_times": {"this_property": ["Our DFT code, r²SCAN single point with electric field gradients, 2 runs (19 atoms, spin-polarised): 95 s (400 k-points) and 2.0 min (864 k-points) on 16 vCPUs (Intel Xeon).", "Our DFT code, r²SCAN single point (19 atoms, 400 k-points, spin-polarised): 90 s on 16 vCPUs (Intel Xeon).", "Together these used 81 vCPU-minutes."]}}